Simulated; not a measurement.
{"formula": "BN", "space_group": "F-43m", "property": "a dopant's or impurity's charge states, levels and formation energy", "of": {"defect": "interstitial O"}, "series": ["Guests between the atoms in BN (F-43m)", "O between the atoms in different crystals"], "results": {"r²SCAN": {"method": {"name": "r²SCAN supercell at one k-point, searched from several starting structures in PBEsol, corrected for its size, and set against HSE06's band edges, with the energies of the states that are stable or nearly so from a larger supercell of 280 atoms", "program": "VASP 6.6.1 for the supercells and the alignment of the band edges, and our DFT code for the host's permittivities, gap in HSE06 and competing phases, with our own scripts for the search, the relaxations and the size correction", "known_error": "As it's run here, against 10 measured levels of interstitials (all in Si or Ge), this method was 0.08 eV off on average, or 7% of the gap (18% at worst), where guessing mid-gap is 27% off. Any that it didn't find in the gap (2) count as at its edge. That passed our mark. The tests of the method as it's run here weren't blind: the calculation, and our rules for which values count, were refined after results on those cases had been seen, though nothing was fitted to them. Formation energies were checked only for 8 interstitial 3d metals in Si, and were 0.43 eV (16%) from measured ones on average, and mostly too low.", "formation_energies": "They are VASP's, all lowered by 0.02 eV, which is our DFT code's difference from it on single points at a charge of 0, each with its own elements. That is because VASP's PAW files here are lighter."}, "values": {"host_band_gap_in_HSE06_eV": 5.79, "transition_levels": [{"charges": "+1/0", "above_valence_band_eV": 1.61, "below_conduction_band_eV": 4.18}, {"charges": "0/-2", "above_valence_band_eV": 5.62, "below_conduction_band_eV": 0.17}], "formation_energy_with_fermi_level_at_valence_band_top_eV": {"+1": 8.12, "0": 9.73, "-2": 20.98}, "formation_energy_with_fermi_level_in_mid_gap_eV": 9.73, "growth_for_these_energies": {"favours_the_defect": "most", "chemical_potentials_from_elements_at_0_K_eV": {"O": -3.17}, "in_equilibrium_with": ["N₂ gas at 1000 K and 1 bar", "solid B₂O₃ from the Materials Project"]}, "unpaired_electrons": {"+1": 1, "0": 0, "-2": 0}, "capture_of_a_carrier": {"charge_before": 1, "captures": "electron", "zero_phonon_line_eV": 4.18, "relaxation_energy_eV": 0.58, "mean_phonon_energy_meV": 148, "huang_rhys_factor": 3.9, "classical_barrier_to_nonradiative_capture_eV": 5.54, "emission_peak_if_radiative_eV": 3.6, "emission_width_at_300_K_eV": 0.69}}, "bader_charges": {"method": "Bader's partition of r²SCAN's density in our DFT code, on VASP's structures and spins, in units of e. They are usually much smaller than formal charges.", "by_the_cell's_charge": {"+1": {"guest": -1.09, "nearest_neighbours": [{"element": "B", "count": 2, "mean_charge": 2.31, "in_the_perfect_crystal": 2.26}, {"element": "N", "count": 1, "mean_charge": -0.77, "in_the_perfect_crystal": -2.26}]}, "0": {"guest": -1.22, "nearest_neighbours": [{"element": "B", "count": 2, "mean_charge": 2.32, "in_the_perfect_crystal": 2.26}, {"element": "N", "count": 1, "mean_charge": -1.26, "in_the_perfect_crystal": -2.26}]}, "−2": {"guest": -1.74, "nearest_neighbours": [{"element": "B", "count": 4, "mean_charge": 2.21, "in_the_perfect_crystal": 2.26}]}}}, "second_code": {"method": "Our DFT code repeated the stable states in r²SCAN as single points on VASP's structures and spins, with its own PAW files and its own energies of the elements. It then searched each for a lower electronic state, with the spin free and the atoms held. The structures, the band edges, any change in a larger supercell and any hydrogen-like estimate are taken from the first calculation, so those aren't checked.", "levels_above_valence_band": {"(+1/0)": {"VASP_eV": 1.61, "dft_eV": 1.61, "difference_as_percent_of_the_gap": 0.0}, "(0/−2)": {"VASP_eV": 5.62, "dft_eV": 5.62, "difference_as_percent_of_the_gap": -0.1}}, "formation_energy_from_the_elements_in_mid_gap": {"VASP_eV": 6.58, "dft_eV": 6.56, "difference_as_percent": -0.3}, "search_by_charge": {"+1": "It found no state more than 0.05 eV lower.", "0": "It found no state more than 0.05 eV lower.", "−2": "It found no state more than 0.05 eV lower."}}, "g0w0": {"method": "Our DFT code ran G₀W₀ from r²SCAN, without spin–orbit coupling, on the host's own cell, with a k-mesh of 6×6×6, and on the defect's closed shells, with the supercell's 128 sites and one k-point. A closed shell's quasiparticle gives the level with the atoms held, and our own code corrects that for the cell's size, taking its charge as a point. VASP's energy of the relaxation that follows is added where an electron leaves, and subtracted where one arrives. A level that takes several electrons at once is the mean of its steps. These levels weren't converged in the cell's size or checked against measurements, and a d or f level can depend strongly on the functional from which G₀W₀ starts.", "host's_gap_eV": 6.64, "levels": {"(+1/0)": {"r²SCAN's_level_as_percent_of_HSE06's_gap": 28, "G₀W₀'s_level_above_its_valence_band_eV": 1.87, "as_percent_of_its_gap": 28, "steps": [{"from_charge": 0, "to_charge": 1, "G₀W₀'s_level_with_the_atoms_held_eV": 1.42, "r²SCAN's_relaxation_energy_eV": 0.49, "change_in_a_larger_supercell_eV": -0.03}]}}}}, "HSE06": {"method": {"name": "HSE06 supercell at one k-point, with the atoms relaxed from where r²SCAN left them after a search in PBEsol, and corrected for its size, with r²SCAN's changes of energy in a larger supercell of 280 atoms", "program": "Our DFT code, after the semilocal runs in VASP 6.6.1, with our own scripts for the search, the relaxations and the size correction", "known_error": "As it's run here, against 9 measured levels of interstitials (all in Si or Ge), this method was 0.13 eV off on average, or 12% of the gap (28% at worst), where guessing mid-gap is 26% off. Any that it didn't find in the gap (2) count as at its edge. That missed our pass mark, since it lacked over a fifth of the levels. It gave no value for 1 more. The tests of the method as it's run here weren't blind: the calculation, and our rules for which values count, were refined after results on those cases had been seen, though nothing was fitted to them."}, "values": {"host_band_gap_eV": 5.79, "transition_levels": [{"charges": "+1/0", "above_valence_band_eV": 1.38, "below_conduction_band_eV": 4.41}, {"charges": "0/-2", "above_valence_band_eV": 5.63, "below_conduction_band_eV": 0.16}], "capture_of_a_carrier": {"charge_before": 1, "captures": "electron", "zero_phonon_line_eV": 4.41, "relaxation_energy_eV": 0.61, "mean_phonon_energy_meV": 154, "huang_rhys_factor": 4.0, "classical_barrier_to_nonradiative_capture_eV": 5.92, "emission_peak_if_radiative_eV": 3.8, "emission_width_at_300_K_eV": 0.72}}}, "DD-RSH-CAM": {"method": {"name": "DD-RSH-CAM supercell at one k-point, with the atoms relaxed from where r²SCAN left them after a search in PBEsol, and corrected for its size, with r²SCAN's changes of energy in a larger supercell of 280 atoms", "program": "Our DFT code, after the semilocal runs in VASP 6.6.1, with our own scripts for the search, the relaxations and the size correction", "known_error": "As it's run here, against 9 measured levels of interstitials (all in Si or Ge), this method was 0.23 eV off on average, or 20% of the gap (54% at worst), and mostly too high, where guessing mid-gap is 26% off. Any that it didn't find in the gap (2) count as at its edge. That missed our pass mark, since it lacked over a fifth of the levels. It gave no value for 1 more. The tests of the method as it's run here weren't blind: the calculation, and our rules for which values count, were refined after results on those cases had been seen, though nothing was fitted to them."}, "values": {"host_band_gap_eV": 6.54, "transition_levels": [{"charges": "+1/0", "above_valence_band_eV": 1.92, "below_conduction_band_eV": 4.62}, {"charges": "0/-2", "above_valence_band_eV": 6.17, "below_conduction_band_eV": 0.37}], "capture_of_a_carrier": {"charge_before": 1, "captures": "electron", "zero_phonon_line_eV": 4.62, "relaxation_energy_eV": 0.66, "mean_phonon_energy_meV": 157, "huang_rhys_factor": 4.2, "classical_barrier_to_nonradiative_capture_eV": 5.94, "emission_peak_if_radiative_eV": 3.96, "emission_width_at_300_K_eV": 0.76}}}}, "formation_energy_from_the_elements_in_mid_gap": {"about": "The guest comes from its element at 0 K, and any atom that it replaces returns to its own, so no compound limits their chemical potentials. The Fermi level is in the middle of HSE06's gap, and each method has its own lowest charge there. The elements have r²SCAN's structures and magnetic orders in each method, but for weak moments and moves worth under 0.05 eV, and any change that r²SCAN found in a larger supercell is added in each. Unless it's noted otherwise, the r²SCAN and rev-vdW-DF2 values are VASP's, shifted by our DFT code's difference from it on single points in r²SCAN. The HSE06 value comes from the same code and supercells as its levels, with no dispersion forces. The rev-vdW-DF2 value comes from single points in VASP on r²SCAN's structures and spins, at each charge within 0.5 eV of the lowest in r²SCAN. HSE06's and rev-vdW-DF2's formation energies haven't been checked against measurements.", "r²SCAN": {"program": "VASP, shifted towards our DFT code", "charge": 0, "energy_eV": 6.56}, "HSE06": {"program": "our DFT code", "charge": 0, "energy_eV": 6.39, "by_charge_with_fermi_level_at_valence_band_top_eV": {"+1": 5.02, "0": 6.39, "−2": 17.64}}, "rev-vdW-DF2": {"program": "VASP, shifted towards our DFT code", "charge": 0, "energy_eV": 6.35}, "agreement": {"on_the_sign": "they agree", "spread_eV": 0.21, "spread_as_percent_of_the_mean_size": 3}}, "explaining_quantities": {"about": "These are for the first supercell, and the charges that came out stable, except those whose energy is only an estimate. Each functional relaxes from the last one's structure, and stops once it's predicted to gain under 8 meV more (16 in r²SCAN, after its first step), so distances may be a few hundredths of an Å off its own minimum, or still the last one's. One k-point can split bonds that should be equal, by as much as 6% for a soft centre in a narrow gap, and so a splitting of that size doesn't show a real distortion. A guest's move off its site may be false too. Orbitals are Kohn–Sham ones at the supercell's one k-point, which misses the band edges, and count from that functional's own valence-band top with no correction for the cell's charge, so they aren't transition levels. The nearest atoms needn't all be bonded.", "host_band_edges_on_r²SCAN's_structure_with_the_mean_potentials_aligned": {"r²SCAN": {"valence_band_top_eV": 0.0, "conduction_band_bottom_eV": 4.98}, "HSE06": {"valence_band_top_eV": -0.7, "conduction_band_bottom_eV": 5.09}}, "host_static_permittivity_in_r²SCAN_principal_values": [6.9, 6.9, 6.9], "r²SCAN": {"moments_and_shares": "within VASP's atomic spheres", "by_charge": {"+1": {"nearest_atoms_Å": {"N": [1.29, 2.22], "B": [1.48, 1.49]}, "largest_move_of_a_host_atom_Å": 0.63, "the_cell's_moment_μB": 1, "moment_on_the_guest_μB": 0.04, "highest_filled_orbital": {"eV": -0.25, "percent_on_the_guest": 0}, "lowest_empty_orbital": {"eV": 1.24, "percent_on_the_guest": 6}}, "0": {"no_atom_moved_in_this_functional": true, "nearest_atoms_Å": {"N": [1.31, 2.2], "B": [1.43, 1.43]}, "largest_move_of_a_host_atom_Å": 0.6, "the_cell's_moment_μB": 0, "highest_filled_orbital": {"eV": 1.48, "percent_on_the_guest": 6}, "lowest_empty_orbital": {"eV": 5.61, "percent_on_the_guest": 1}}, "-2": {"no_atom_moved_in_this_functional": true, "nearest_atoms_Å": {"B": [1.48, 1.48, 1.48, 1.48]}, "largest_move_of_a_host_atom_Å": 0.2, "the_cell's_moment_μB": 0, "highest_filled_orbital": {"eV": 1.33, "percent_on_the_guest": 30}, "lowest_empty_orbital": {"eV": 5.89, "percent_on_the_guest": 0}}}}, "HSE06": {"moments_and_shares": "Hirshfeld's and Voronoi's, in our DFT code", "by_charge": {"+1": {"nearest_atoms_Å": {"N": [1.27, 2.22], "B": [1.48, 1.49]}, "largest_move_of_a_host_atom_Å": 0.62, "the_cell's_moment_μB": 1, "moment_on_the_guest_μB": 0.09, "highest_filled_orbital": {"eV": -0.27, "percent_on_the_guest": 0}, "lowest_empty_orbital": {"eV": 2.15, "percent_on_the_guest": 7}}, "0": {"nearest_atoms_Å": {"N": [1.3, 2.21], "B": [1.43, 1.43]}, "largest_move_of_a_host_atom_Å": 0.6, "the_cell's_moment_μB": 0, "highest_filled_orbital": {"eV": 1.3, "percent_on_the_guest": 6}, "lowest_empty_orbital": {"eV": 6.46, "percent_on_the_guest": 1}}, "-2": {"nearest_atoms_Å": {"B": [1.47, 1.47, 1.47, 1.47]}, "largest_move_of_a_host_atom_Å": 0.19, "the_cell's_moment_μB": 0, "highest_filled_orbital": {"eV": 1.18, "percent_on_the_guest": 22}, "lowest_empty_orbital": {"eV": 6.71, "percent_on_the_guest": 0}}}}, "DD-RSH-CAM": {"moments_and_shares": "Hirshfeld's and Voronoi's, in our DFT code", "by_charge": {"+1": {"nearest_atoms_Å": {"N": [1.26, 2.22], "B": [1.48, 1.49]}, "largest_move_of_a_host_atom_Å": 0.61, "the_cell's_moment_μB": 1, "moment_on_the_guest_μB": 0.09, "highest_filled_orbital": {"eV": -0.29, "percent_on_the_guest": 0}, "lowest_empty_orbital": {"eV": 3.32, "percent_on_the_guest": 7}}, "0": {"nearest_atoms_Å": {"N": [1.29, 2.2], "B": [1.42, 1.43]}, "largest_move_of_a_host_atom_Å": 0.59, "the_cell's_moment_μB": 0, "highest_filled_orbital": {"eV": 1.21, "percent_on_the_guest": 6}, "lowest_empty_orbital": {"eV": 7.25, "percent_on_the_guest": 1}}, "-2": {"nearest_atoms_Å": {"B": [1.47, 1.47, 1.47, 1.47]}, "largest_move_of_a_host_atom_Å": 0.19, "the_cell's_moment_μB": 0, "highest_filled_orbital": {"eV": 1.07, "percent_on_the_guest": 20}, "lowest_empty_orbital": {"eV": 7.49, "percent_on_the_guest": 0}}}}}, "structure": {"host": {"relaxed_in": "r²SCAN", "relaxed_by": "our DFT code", "cell": {"a": 3.61}, "sites": [["B", "4a", 0, 0, 0], ["N", "4c", 0.25, 0.25, 0.25]], "starting_structure": "a measured one from the Crystallography Open Database"}, "defect_in_r²SCAN": {"supercell_vectors_Å": [[-7.219, 0.0, 7.219], [0.0, 7.219, 7.219], [-7.219, 7.219, 0.0]], "the_16_nearest_atoms_from_the_guest_by_charge_Å": {"+1": [["N", 1.29, 0.01, 0.01], ["B", -0.47, -0.99, -0.99], ["B", -0.47, 0.99, 1.0], ["N", -1.23, -0.01, -1.85], ["N", -1.23, -1.85, -0.01], ["N", -1.23, 1.86, 0.02], ["N", -1.23, 0.01, 1.86], ["B", 1.77, 0.98, -0.97], ["B", 1.76, -0.97, 0.99], ["B", -2.11, 0.92, -0.91], ["B", -2.11, -0.91, 0.92], ["N", 0.64, -1.77, -1.76], ["N", 0.64, 1.77, 1.77], ["N", 0.68, 1.77, -1.76], ["N", 0.67, -1.77, 1.78], ["B", -0.25, 0.89, -2.69]], "0": [["N", 1.31, 0.0, -0.01], ["B", -0.43, -0.96, -0.97], ["B", -0.42, 0.97, 0.97], ["N", -1.19, -1.85, -0.01], ["N", -1.19, 0.01, 1.86], ["N", -1.19, 0.0, -1.86], ["N", -1.19, 1.86, 0.0], ["B", 1.8, -0.94, 0.94], ["B", 1.8, 0.95, -0.95], ["B", -2.06, -0.91, 0.92], ["B", -2.06, 0.92, -0.92], ["N", 0.68, 1.77, 1.76], ["N", 0.68, -1.76, -1.77], ["N", 0.72, -1.77, 1.77], ["N", 0.72, 1.77, -1.77], ["B", -0.2, -2.69, 0.89]], "-2": [["B", -0.85, 0.85, -0.86], ["B", -0.85, -0.86, 0.85], ["B", 0.85, -0.86, -0.85], ["B", 0.86, 0.85, 0.85], ["N", 0.0, 0.0, 2.0], ["N", -2.0, 0.0, 0.0], ["N", 0.0, -2.0, -0.01], ["N", 0.0, 2.0, -0.01], ["N", 2.0, 0.0, 0.0], ["N", 0.0, 0.0, -2.0], ["B", -0.9, 2.75, 0.9], ["B", -2.75, 0.9, 0.9], ["B", -0.9, 0.9, 2.75], ["B", 0.9, -2.75, 0.9], ["B", 0.9, 0.9, -2.75], ["B", 0.9, -0.9, 2.75]]}}}, "notes": {"on all the methods": ["Charges from +2 to −2 were calculated, in a supercell of 128 atoms whose images lie 10.2 Å apart. There, at one mean-value k-point, away from Γ, VASP relaxed 56 defect structures with PBEsol, and then, with r²SCAN, the best at each charge that the defect held. A relaxation stops, often at its first step in the second functional, once it is predicted to gain under 4 meV more in the first or 8 meV in the second (16 after its first step), and that gain is counted. One that runs out of steps may have up to 50 meV left. The size correction (after Kumagai and Oba) uses a static permittivity of 6.9. Of the structures in PBEsol, 36 began from random places, at charges of +1, 0 and −2, and ten of these came to no usable end. Where PBEsol left other forms near the best there, the lowest few were relaxed in r²SCAN too. Last, four in PBEsol began from the best structure of a nearby charge. That stage found no clearly lower state that is counted.", "Only its likeliest places and some random ones were calculated, so a lower one may have been missed.", "A guest that takes a host atom's site, and leaves that atom between the others, can count as this defect too, but the search often misses such forms. The values aren't compared with those of the two as separate defects, which may cost less.", "Only the nearest neighbours are listed, so longer bonds may be left out.", "Every value leaves out spin–orbit coupling, which in r²SCAN hardly changes the host's gap.", "The host was relaxed with its symmetry kept. On a coarser k-mesh that both codes took, VASP's gap with the supercell's PAW files differs from our DFT code's in HSE06 by −0.008 eV (−0.1%), and in DD-RSH-CAM by −0.005 eV (−0.1%).", "DD-RSH-CAM's share of exact exchange comes from the electronic permittivity in r²SCAN, and wasn't made self-consistent. Fitted to the screening in the random-phase approximation on r²SCAN's bands, its inverse range is 1.65 Å⁻¹.", "The search can still miss a lower structure. In 91 settled defects of a random sample, twelve further random starting structures at each charge that they held lowered the least energy at some Fermi level by over 0.1 eV in 11, in r²SCAN's first supercell. The median of those falls was 0.4 eV (17% of the gap), and the largest 1.9 eV. Counting unstable charges too, 27 of 424 states fell by over 0.1 eV. This record's values include no such further random structures.", "To scale any error here, 0.1 eV is 1.7% of this crystal's gap in HSE06. The tests and other runs of ours that the methods' notes cite mostly used earlier builds of the programs."], "on r²SCAN": ["Aligned by the mean electrostatic potential, HSE06's valence-band top lies 0.70 eV below r²SCAN's, and its conduction-band bottom 0.11 eV above r²SCAN's, whose gap is 4.98 eV with the supercell's settings. Unless it is said below, a deep level stays put while those edges move, so its depth changes by that edge's shift.", "With r²SCAN, VASP also relaxed the states that are stable or nearly so in a larger supercell, of 280 atoms whose images lie 13.0 Å apart, and corrected them likewise. That changed their energies by −0.18 eV at +1, −0.22 eV at 0, −0.09 eV at −1 and −0.20 eV at −2. The results include those changes, while the structures and the relaxation that follows a capture are the first cell's. Any other charge takes the change of the nearest one that was repeated. Counting from the valence-band top, the first cell alone gave (+1/0) at 1.64 eV; (0/−2) at 5.61 eV. A still larger cell might move the formation energy by up to as much again, either way.", "The level (0/−2) takes more than one electron at once (negative U), and there the charge −1 lies 2.53 eV higher with its hole self-trapped (and its self-interaction taken out).", "At a charge of −2, it has 4 B at 1.48 Å. At a charge of 0, it has 1 N at 1.31 Å and 2 B at 1.43 Å. At a charge of +1, with one unpaired electron and 61% of the atoms' spin on one N, it has 1 N at 1.29 Å and 2 B at 1.48 Å.", "From its element at 0 K, whatever else that would form, it costs 3.17 eV less.", "At a charge of +1 the defect can capture an electron from the conduction-band bottom, which frees 4.18 eV. The atoms then move, by 0.4 amu^½ Å in mass-weighted distance, and give 0.58 eV to phonons, so the emission peaks at 3.60 eV. Of that relaxation, 0.18 eV is the correction for the cell's size, mostly for the ions' polarisation beyond it. The motion and its forces are only those within the cell. By the forces that set off that motion, the phonons' mean energy is 148 meV, and so the Huang–Rhys factor is 3.9. That makes the band 0.69 eV wide at half its height in the cold, and 0.69 eV at 300 K. The two states' parabolas cross 5.5 eV up, which is the classical barrier to capture without light. Any error in HSE06's gap passes into these energies. Stiff modes rule the phonons' mean energy, so the Huang–Rhys factor is a lower bound. In our tests of an earlier version of this method in GaN, emission peaks were 0.15 to 0.9 eV too low, or 4 to 26% of its gap.", "That near the conduction-band bottom, and at so high a charge, (0/−2) may not lie in the gap at all, given the error of the correction for the cell's size.", "With the Fermi level at the valence-band top, the formation energy is 17.88 eV at a charge of −1. By these runs that charge is never stable.", "N₂ and O₂ are taken as no richer than at 1000 K and 1 bar, and all else is at 0 K.", "HSE06 often makes so wide a gap too narrow, by a few tenths of an eV or, in the widest, by over 2 eV, so levels may lie further from one edge or both than is given, and one just inside the true gap may be missed. The edges' error also passes into the formation energies of charged states, and of those with a shallow or localised carrier.", "The chemical potentials rest on energies at 0 K in r²SCAN, by our DFT code, of the elements, the host and any competing phases, each relaxed within its symmetry and searched for lower magnetic states in small cells. Those phases were picked from lists of known and predicted crystals by earlier calculations and learned potentials' estimates, so one may have been missed. Unmeasured cells that seem to be only the host with a little of the guest weren't counted."], "on HSE06": ["Our DFT code then relaxed the perfect cell and six of the defect's structures in HSE06, on the same lattice. The perfect cell's atoms hardly moved. The valence-band top is the perfect cell's highest level, moved by HSE06's step from its k-point to the true top, and the gap of 5.8 eV is HSE06's by our DFT code.", "At each structure's end our DFT code searched for a lower electronic state, with the net spin free. The atoms were held in that search, so it can miss a state that is lower only once they have moved. At a charge of +2 it found a state 0.18 eV lower, with a net moment of 2.0 μB, which isn't counted, since a carrier is in a band or a wide orbital there, which gains too much by exchange with itself in so small a cell.", "With r²SCAN, VASP also relaxed the states that are stable or nearly so in a larger supercell, of 280 atoms whose images lie 13.0 Å apart, and corrected them likewise. That changed their energies by −0.18 eV at +1, −0.22 eV at 0, −0.09 eV at −1 and −0.20 eV at −2. HSE06 wasn't run in that cell, and its energies at those charges are given the same changes. Any other charge takes the change of the nearest one that was repeated.", "As the Fermi level rises through the gap, the defect's charge goes from +1 to 0, then −2. (+1/0) lies 1.38 eV above the valence-band top and 4.41 eV below the conduction-band bottom. (0/−2) lies 5.63 eV above the valence-band top and 0.16 eV below the conduction-band bottom. It takes more than one electron at once (negative U), and there the charge −1 lies 3.10 eV higher.", "Counting from the valence-band top, the study from r²SCAN's energies, in the same gap, has (+1/0) at 1.61 eV; (0/−2) at 5.62 eV.", "At a charge of −2, it has 4 B at 1.47 Å. At a charge of 0, it has 1 N at 1.30 Å and 2 B at 1.43 Å. At a charge of +1, with one unpaired electron and 58% of the atoms' spin on one N, it has 1 N at 1.27 Å and 2 B at 1.48 Å.", "The defect's own relaxation in HSE06 gained 0.15 eV at +2, 0.02 eV at +1, 0.01 eV at 0, 0.01 eV at −1 and 0.01 eV at −2.", "At a charge of +1 the defect can capture an electron from the conduction-band bottom, which frees 4.41 eV. The atoms then move, by 0.5 amu^½ Å in mass-weighted distance, and give 0.61 eV to phonons, so the emission peaks at 3.80 eV. Of that relaxation, 0.18 eV is the correction for the cell's size, mostly for the ions' polarisation beyond it. The motion and its forces are only those within the cell. By the forces that set off that motion, the phonons' mean energy is 154 meV, and so the Huang–Rhys factor is 4.0. That makes the band 0.72 eV wide at half its height in the cold, and 0.72 eV at 300 K. The two states' parabolas cross 5.9 eV up, which is the classical barrier to capture without light. Any error in HSE06's gap passes into these energies. Stiff modes rule the phonons' mean energy, so the Huang–Rhys factor is a lower bound. This hybrid's light, as it's calculated here, wasn't checked against measurement.", "That near the conduction-band bottom, and at so high a charge, (0/−2) may not lie in the gap at all, given the error of the correction for the cell's size.", "HSE06 often makes so wide a gap too narrow, by a few tenths of an eV or, in the widest, by over 2 eV, so levels may lie further from one edge or both than is given, and one just inside the true gap may be missed.", "The search can miss holes that are trapped on separate anions, and the hybrid was given a further start for them only where its notes say so, on one choice of atoms. So a state with several holes may lie lower than any here, by some tenths of an eV or more, which would move or add levels on the valence band's side."], "on DD-RSH-CAM": ["Our DFT code then relaxed the perfect cell and six of the defect's structures in DD-RSH-CAM, on the same lattice. The perfect cell's atoms hardly moved. The valence-band top is the perfect cell's highest level, moved by DD-RSH-CAM's step from its k-point to the true top, and the gap of 6.5 eV is DD-RSH-CAM's by our DFT code. DD-RSH-CAM's share of exact exchange falls from 100% at short range to 22% at long range, which is the inverse of the crystal's electronic permittivity, and is half way between at 0.3 Å.", "At each structure's end our DFT code searched for a lower electronic state, with the net spin free. The atoms were held in that search, so it can miss a state that is lower only once they have moved. At a charge of +2 it found a state 0.04 eV lower, with a net moment of 2.0 μB, which isn't counted, since a carrier is in a band or a wide orbital there, which gains too much by exchange with itself in so small a cell.", "With r²SCAN, VASP also relaxed the states that are stable or nearly so in a larger supercell, of 280 atoms whose images lie 13.0 Å apart, and corrected them likewise. That changed their energies by −0.18 eV at +1, −0.22 eV at 0, −0.09 eV at −1 and −0.20 eV at −2. DD-RSH-CAM wasn't run in that cell, and its energies at those charges are given the same changes. Any other charge takes the change of the nearest one that was repeated.", "As the Fermi level rises through the gap, the defect's charge goes from +1 to 0, then −2. (+1/0) lies 1.92 eV above the valence-band top and 4.62 eV below the conduction-band bottom. (0/−2) lies 6.17 eV above the valence-band top and 0.37 eV below the conduction-band bottom. It takes more than one electron at once (negative U), and there the charge −1 lies 3.20 eV higher.", "Counting from the valence-band top, the study from r²SCAN's energies, in HSE06's gap of 5.8 eV, has (+1/0) at 1.61 eV; (0/−2) at 5.62 eV. That puts (+1/0) 4.18 eV and (0/−2) 0.17 eV below HSE06's conduction-band bottom.", "At a charge of −2, it has 4 B at 1.47 Å. At a charge of 0, it has 1 N at 1.29 Å and 2 B at 1.43 Å. At a charge of +1, with one unpaired electron and 60% of the atoms' spin on one N, it has 1 N at 1.26 Å and 2 B at 1.48 Å.", "The defect's own relaxation in DD-RSH-CAM gained 0.28 eV at +2, 0.03 eV at +1, 0.02 eV at 0, 0.01 eV at −1 and 0.03 eV at −2.", "At a charge of +1 the defect can capture an electron from the conduction-band bottom, which frees 4.62 eV. The atoms then move, by 0.5 amu^½ Å in mass-weighted distance, and give 0.66 eV to phonons, so the emission peaks at 3.96 eV. Of that relaxation, 0.18 eV is the correction for the cell's size, mostly for the ions' polarisation beyond it. The motion and its forces are only those within the cell. By the forces that set off that motion, the phonons' mean energy is 157 meV, and so the Huang–Rhys factor is 4.2. That makes the band 0.76 eV wide at half its height in the cold, and 0.76 eV at 300 K. The two states' parabolas cross 5.9 eV up, which is the classical barrier to capture without light. Any error in DD-RSH-CAM's gap passes into these energies. Stiff modes rule the phonons' mean energy, so the Huang–Rhys factor is a lower bound. This hybrid's light, as it's calculated here, wasn't checked against measurement.", "The search can miss holes that are trapped on separate anions, and the hybrid was given a further start for them only where its notes say so, on one choice of atoms. So a state with several holes may lie lower than any here, by some tenths of an eV or more, which would move or add levels on the valence band's side."]}, "run_times": ["HSE06 single point, with a search for lower states, in our DFT code, 2 runs (128 to 129 atoms): 126 to 202 s each on 8 vCPUs (AMD EPYC, Intel Xeon).", "HSE06 relaxation, with a search for lower states, in our DFT code, 7 runs (128 to 129 atoms): 98 to 3,373 s each on 8 vCPUs (AMD EPYC, Intel Xeon).", "HSE06 band edges of the host in our DFT code (2 atoms): 6 s on 16 vCPUs (AMD EPYC).", "DD-RSH-CAM single point, with a search for lower states, in our DFT code, 2 runs (128 to 129 atoms): 192 to 370 s each on 8 vCPUs (AMD EPYC, Intel Xeon).", "DD-RSH-CAM relaxation, with a search for lower states, in our DFT code, 7 runs (128 to 129 atoms): 155 to 3,206 s each on 8 vCPUs (AMD EPYC, Intel Xeon).", "DD-RSH-CAM band edges of the host in our DFT code (2 atoms): 8 s on 16 vCPUs (AMD EPYC).", "HSE06 single point of a reference in our DFT code (2 atoms): 10 s on 8 vCPUs (AMD EPYC).", "r²SCAN single point, with a search for lower states, in our DFT code, 4 runs (128 to 129 atoms): 43 to 118 s each on 8 vCPUs (AMD EPYC, Intel Xeon).", "r²SCAN single point of a reference in our DFT code (2 atoms): 9 s on 8 vCPUs (AMD EPYC).", "G₀W₀ of the host in our DFT code (2 atoms): 10 s on 16 vCPUs (Intel Xeon).", "G₀W₀ of a doped supercell in our DFT code (129 atoms): 150 s on 16 vCPUs (Intel Xeon)."]}